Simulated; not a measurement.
{"material": "amorphous SiO₂/largely crystalline HfO₂ with an oxide layer of Te", "family": "dipole layers between amorphous silica and largely crystalline hafnia", "design": {"dopant": "Te", "codopant": null, "share": 50}, "added_cations_1e14_per_cm2": {"Te": 7.26}, "method": "Learned potentials made this structure. NEP89 quenched the two films, and PET-MAD relaxed them, and then, with every mass set to 25 u, melted the middle of the stack at 5000 K, held it at 3200 K for 4.5 ps, cooled it to 1400 K in 9 ps and then to 100 K, and relaxed it. r²SCAN at 500 eV (PAW, Γ point, dipole correction) then relaxed it for up to 12 steps, towards 0.12 eV/Å. Atoms tagged 0 stayed where the potentials put them, and those tagged 2 moved as one body. The undoped stacks' and crystalline oxides' values were calculated beforehand in the DFT code, with the same PAW files. A threshold shift is the vacuum step of a blank, which is the same stack with a layer of HfO₂, less this stack's.", "check_against_measurements": "This method missed its check: for six elements, differences between mean shifts were 0.32 V off, where 0.25 was allowed and predicting no change gives 0.44. That supports a large change's direction, and not its size. The other quantities are unchecked. No measured shift was compared for Te.", "limits": "There is no silicon channel, gate metal or fixed charge, and the layer was put at the interface by hand. The potentials have no explicit long-range electrostatics. PET-MAD's energies favour large dipoles more than r²SCAN's do, so it probably exaggerates differences between layers. The slab's free faces can set its gap. The melt's height is fixed by an assumed volume for each oxide, which the added thickness mostly repeats.", "note": "This is one small glass. Its step scatters from glass to glass by 0.6 to 1.2 V, depending on the layer, so only the mean of many is a prediction. A state's shares are as the DFT code divides it among the atoms, and another division would give other shares.", "zero_of_the_shifts": "The blank only adds HfO₂ to HfO₂, which should shift nothing, yet its vacuum step lies 0.26 ± 0.05 V from that of the stack with no layer, for an unknown cause. So the zero of these shifts is unsure by about that much, and those from the blank were mostly more negative than the measured ones.", "threshold_shift_of_all_cells_V": {"mean": -0.907, "standard_error": 0.072, "cells": 128, "mean_from_the_stack_with_no_layer": -0.642}, "r2SCAN": {"vacuum_step_hafnia_less_silica_eV": -0.332, "slab_gap_eV": 2.865, "highest_filled_state_shares": {"O": 0.74, "Si": 0.0, "Hf": 0.03, "Te": 0.23}, "lowest_empty_state_shares": {"O": 0.45, "Si": 0.01, "Hf": 0.03, "Te": 0.51}, "threshold_shift_V": -1.294, "largest_force_left_eV_per_angstrom": 0.07, "dopants": {"Te": {"effective_coordination_number": 3.3, "oxygen_bond_angstrom": 1.93, "share_of_its_oxygens_on_Si": 0.29, "share_of_its_oxygens_on_Hf": 0.5}}, "Si_O_Si_bridges": 44, "oxygens_on_one_Si": 8, "O_O_bonds": 0}, "structure_from_the_learned_potentials": {"cell_angstrom": [10.5, 10.5, 30.0], "elements": "O Si O O O O O O O O O O O Si Si Si O O Si Si O O O O Si Si O Si Si O Si O Si O O O O Si O Si Si O O O Si O O O O O Si O O O O O O O Si O Si O Si O O Si Si Si Si O O O O Hf O O O Hf O O O Hf O O Hf O O Hf Hf O O Hf O O O O Hf O O O O Hf Hf O Hf O Hf Hf O Hf O O O Hf O O Hf O O Hf O O O Hf Hf O Hf O O O O Hf Hf O O Hf O O O O O Hf O O O O O O Te Te O O O O Te O O Te O O Te Te Te O O O Te O", "tags": "100110001110111100110010000011100110110001111101011010011110000111001100121121222111221122211111122121222221211212221121221121112212211221112221111111111111111111111111", "positions_angstrom": [[7.794, 9.26, 17.538], [8.002, 7.991, 6.032], [7.133, 3.147, 7.403], [7.934, 6.532, 9.492], [1.176, 6.35, 10.802], [8.863, 3.274, 5.495], [6.727, 7.056, 5.646], [1.797, 2.548, 8.482], [9.918, 7.837, 12.238], [0.247, 10.329, 14.936], [4.306, 5.158, 12.715], [3.029, 1.208, 6.568], [9.922, 10.378, 11.884], [6.221, 10.068, 11.699], [8.271, 4.585, 12.984], [1.428, 0.844, 14.532], [7.755, 9.486, 5.37], [6.931, 1.698, 5.146], [4.584, 4.589, 11.206], [3.29, 9.309, 11.853], [6.109, 5.636, 7.778], [7.339, 0.576, 7.507], [0.575, 4.298, 9.577], [2.779, 5.827, 8.384], [5.842, 5.8, 6.191], [6.678, 1.872, 8.274], [9.803, 2.257, 7.951], [6.895, 0.259, 5.948], [4.794, 9.032, 9.4], [3.659, 3.545, 14.729], [0.151, 6.391, 12.09], [10.271, 7.116, 8.163], [10.006, 3.238, 6.632], [2.141, 10.422, 11.532], [5.277, 3.13, 11.359], [5.298, 10.439, 5.95], [5.639, 5.479, 10.373], [6.756, 2.454, 11.332], [10.113, 4.796, 7.078], [2.876, 5.554, 6.784], [8.895, 7.682, 8.822], [7.141, 2.11, 9.798], [7.93, 3.28, 12.052], [6.612, 1.063, 12.17], [9.112, 9.038, 11.519], [8.829, 4.345, 14.486], [8.03, 8.326, 7.617], [3.112, 4.527, 10.552], [1.516, 6.285, 6.199], [1.028, 1.563, 13.11], [0.752, 0.784, 11.716], [4.183, 9.732, 8.116], [5.847, 10.047, 10.127], [0.881, 2.665, 5.983], [4.234, 6.1, 6.06], [9.204, 8.808, 9.922], [2.747, 8.121, 12.797], [3.607, 8.636, 10.42], [1.9, 5.279, 9.755], [3.01, 3.944, 6.591], [10.464, 6.344, 6.74], [6.355, 4.455, 5.376], [4.367, 0.51, 7.154], [9.449, 5.314, 12.114], [0.362, 1.786, 10.505], [6.341, 6.32, 9.197], [2.219, 2.569, 6.902], [7.271, 3.165, 5.79], [0.384, 2.712, 9.187], [5.613, 7.731, 9.049], [9.401, 7.14, 5.733], [5.075, 1.674, 8.056], [7.399, 7.25, 21.19], [9.112, 10.064, 24.426], [10.27, 3.652, 16.772], [1.583, 9.9, 19.572], [5.612, 8.601, 23.032], [0.36, 8.31, 19.218], [2.112, 0.824, 22.846], [2.112, 3.349, 23.034], [7.362, 0.858, 24.802], [7.473, 8.572, 19.547], [7.501, 2.881, 17.002], [3.757, 4.781, 20.567], [7.361, 7.482, 23.322], [3.86, 6.108, 24.793], [7.292, 4.759, 20.977], [7.319, 3.378, 19.445], [2.112, 10.066, 24.427], [3.863, 8.916, 24.853], [9.11, 0.818, 22.843], [5.632, 0.665, 20.677], [7.305, 2.106, 21.203], [5.908, 9.983, 18.954], [9.414, 9.555, 19.856], [9.027, 7.184, 19.15], [9.035, 5.885, 20.713], [3.862, 0.858, 24.797], [2.112, 8.599, 23.035], [3.417, 1.102, 18.82], [5.612, 6.075, 22.841], [2.056, 5.91, 20.647], [3.862, 2.233, 23.326], [9.112, 3.344, 23.037], [5.612, 4.817, 24.422], [7.359, 3.668, 24.852], [3.86, 7.484, 23.324], [4.024, 3.201, 19.229], [7.361, 8.916, 24.849], [6.99, 0.74, 17.572], [3.159, 3.567, 17.391], [0.363, 3.665, 24.852], [8.3, 1.504, 19.027], [5.613, 10.067, 24.426], [9.113, 8.595, 23.034], [0.359, 6.106, 24.802], [8.95, 0.726, 20.767], [5.777, 2.001, 19.007], [9.115, 6.068, 22.841], [2.25, 0.919, 20.678], [2.106, 6.072, 22.843], [3.862, 3.667, 24.852], [4.078, 2.058, 21.148], [3.939, 8.533, 19.506], [0.361, 7.479, 23.327], [6.099, 3.072, 14.381], [5.561, 5.88, 20.672], [1.292, 5.14, 18.77], [0.362, 8.915, 24.854], [7.361, 6.109, 24.794], [1.013, 6.2, 13.484], [2.111, 4.816, 24.425], [7.361, 2.231, 23.328], [5.64, 7.414, 19.314], [0.278, 4.586, 20.974], [0.362, 2.23, 23.326], [5.612, 3.35, 23.032], [3.96, 9.973, 20.887], [0.352, 7.215, 21.102], [0.294, 1.538, 21.155], [5.614, 0.824, 22.845], [9.112, 4.816, 24.426], [0.36, 0.856, 24.798], [4.567, 1.175, 16.549], [9.035, 0.701, 16.763], [1.555, 2.115, 15.585], [6.697, 0.592, 15.411], [3.658, 9.106, 17.506], [8.976, 2.779, 15.751], [0.33, 3.582, 19.249], [7.271, 9.976, 21.062], [0.164, 8.735, 17.217], [3.849, 7.211, 21.199], [3.251, 6.452, 15.12], [5.283, 4.856, 14.33], [2.26, 7.387, 19.235], [4.786, 9.741, 12.446], [2.139, 3.939, 15.876], [8.985, 4.494, 19.145], [2.831, 0.051, 14.645], [5.134, 1.333, 14.673], [1.984, 7.576, 14.46], [9.298, 9.442, 16.113], [2.09, 2.85, 19.91], [5.671, 4.519, 19.048], [6.862, 5.39, 13.17], [2.891, 0.264, 17.192], [7.536, 9.143, 11.989]]}, "structure_after_r2SCAN": {"cell_angstrom": [10.5, 10.5, 30.0], "elements": "O Si O O O O O O O O O O O Si Si Si O O Si Si O O O O Si Si O Si Si O Si O Si O O O O Si O Si Si O O O Si O O O O O Si O O O O O O O Si O Si O Si O O Si Si Si Si O O O O Hf O O O Hf O O O Hf O O Hf O O Hf Hf O O Hf O O O O Hf O O O O Hf Hf O Hf O Hf Hf O Hf O O O Hf O O Hf O O Hf O O O Hf Hf O Hf O O O O Hf Hf O O Hf O O O O O Hf O O O O O O Te Te O O O O Te O O Te O O Te Te Te O O O Te O", "tags": "100110001110111100110010000011100110110001111101011010011110000111001100121121222111221122211111122121222221211212221121221121112212211221112221111111111111111111111111", "positions_angstrom": [[7.719, 9.538, 17.493], [8.002, 7.991, 6.032], [7.133, 3.147, 7.403], [7.932, 6.536, 9.488], [1.213, 6.375, 10.792], [8.863, 3.274, 5.495], [6.727, 7.056, 5.646], [1.797, 2.548, 8.482], [9.944, 7.877, 12.216], [0.181, 10.559, 14.92], [4.311, 5.246, 12.677], [3.029, 1.208, 6.568], [9.944, 10.402, 11.872], [6.253, 10.13, 11.696], [8.264, 4.706, 12.926], [1.395, 1.017, 14.492], [7.755, 9.486, 5.37], [6.931, 1.698, 5.146], [4.579, 4.621, 11.198], [3.327, 9.38, 11.878], [6.109, 5.636, 7.778], [7.339, 0.576, 7.507], [0.581, 4.307, 9.576], [2.779, 5.827, 8.384], [5.842, 5.8, 6.191], [6.678, 1.872, 8.274], [9.803, 2.257, 7.951], [6.895, 0.259, 5.948], [4.817, 9.06, 9.413], [3.712, 3.72, 14.748], [0.195, 6.441, 12.086], [10.271, 7.116, 8.163], [10.006, 3.238, 6.632], [2.16, 10.463, 11.522], [5.282, 3.167, 11.354], [5.298, 10.439, 5.95], [5.619, 5.505, 10.344], [6.772, 2.517, 11.322], [10.113, 4.796, 7.078], [2.876, 5.554, 6.784], [8.895, 7.682, 8.822], [7.144, 2.149, 9.784], [7.93, 3.383, 12.007], [6.671, 1.121, 12.145], [9.129, 9.07, 11.505], [8.767, 4.527, 14.45], [8.03, 8.326, 7.617], [3.11, 4.509, 10.539], [1.516, 6.285, 6.199], [1.029, 1.673, 13.031], [0.766, 0.815, 11.696], [4.183, 9.732, 8.116], [5.872, 10.086, 10.12], [0.881, 2.665, 5.983], [4.234, 6.1, 6.06], [9.206, 8.821, 9.907], [2.806, 8.209, 12.85], [3.653, 8.675, 10.456], [1.909, 5.283, 9.76], [3.01, 3.944, 6.591], [10.464, 6.344, 6.74], [6.355, 4.455, 5.376], [4.367, 0.51, 7.154], [9.5, 5.362, 12.08], [0.354, 1.776, 10.463], [6.338, 6.342, 9.19], [2.219, 2.569, 6.902], [7.271, 3.165, 5.79], [0.381, 2.724, 9.18], [5.627, 7.76, 9.03], [9.401, 7.14, 5.733], [5.075, 1.674, 8.056], [7.316, 7.539, 21.136], [9.024, 10.365, 24.375], [10.261, 3.907, 16.697], [1.492, 10.227, 19.48], [5.524, 8.901, 22.982], [0.278, 8.606, 19.174], [2.024, 1.124, 22.795], [2.025, 3.65, 22.983], [7.275, 1.158, 24.751], [7.397, 8.865, 19.514], [7.491, 3.126, 16.896], [3.667, 5.08, 20.502], [7.274, 7.783, 23.271], [3.773, 6.409, 24.743], [7.21, 5.05, 20.94], [7.24, 3.676, 19.413], [2.025, 10.366, 24.376], [3.776, 9.217, 24.803], [9.022, 1.119, 22.792], [5.55, 0.962, 20.638], [7.223, 2.399, 21.151], [5.833, 10.274, 18.916], [9.337, 9.85, 19.815], [8.95, 7.473, 19.108], [8.957, 6.178, 20.669], [3.775, 1.159, 24.746], [2.025, 8.899, 22.984], [3.378, 1.374, 18.789], [5.525, 6.375, 22.79], [1.982, 6.223, 20.604], [3.774, 2.534, 23.276], [9.024, 3.644, 22.987], [5.525, 5.118, 24.372], [7.271, 3.969, 24.802], [3.773, 7.785, 23.273], [3.948, 3.49, 19.189], [7.273, 9.217, 24.798], [6.939, 1.022, 17.544], [3.048, 3.798, 17.354], [0.276, 3.966, 24.802], [8.229, 1.799, 18.986], [5.525, 10.368, 24.375], [9.026, 8.896, 22.984], [0.272, 6.407, 24.752], [8.87, 1.019, 20.723], [5.714, 2.302, 18.942], [9.028, 6.368, 22.791], [2.157, 1.212, 20.628], [2.019, 6.373, 22.793], [3.775, 3.968, 24.801], [3.999, 2.362, 21.082], [3.878, 8.83, 19.466], [0.274, 7.779, 23.277], [6.096, 3.254, 14.299], [5.482, 6.175, 20.626], [1.223, 5.455, 18.729], [0.275, 9.216, 24.803], [7.274, 6.41, 24.743], [1.059, 6.296, 13.477], [2.024, 5.117, 24.375], [7.273, 2.531, 23.277], [5.568, 7.7, 19.264], [0.207, 4.878, 20.924], [0.275, 2.531, 23.276], [5.524, 3.651, 22.981], [3.871, 10.269, 20.837], [0.268, 7.518, 21.047], [0.209, 1.84, 21.102], [5.527, 1.125, 22.794], [9.025, 5.116, 24.375], [0.272, 1.156, 24.747], [4.49, 1.454, 16.499], [9.006, 0.94, 16.757], [1.535, 2.349, 15.463], [6.628, 0.815, 15.387], [3.582, 9.397, 17.463], [8.989, 2.981, 15.703], [0.271, 3.897, 19.192], [7.191, 10.27, 21.02], [0.072, 8.983, 17.174], [3.778, 7.507, 21.143], [3.246, 6.584, 15.136], [5.326, 5.032, 14.271], [2.182, 7.709, 19.2], [4.82, 9.835, 12.45], [2.126, 4.146, 15.793], [8.906, 4.782, 19.104], [2.783, 0.205, 14.627], [5.082, 1.563, 14.652], [1.978, 7.688, 14.473], [9.219, 9.693, 16.082], [2.005, 3.128, 19.84], [5.594, 4.814, 19.0], [6.864, 5.534, 13.048], [2.822, 0.55, 17.184], [7.557, 9.184, 11.976]]}, "run_times": ["melt and quench of 2 cells with the learned potential PET-MAD, 64 runs (168 atoms): 2,813 to 6,024 s each on 4 vCPUs (AMD EPYC, Intel Xeon).", "r²SCAN relaxation, 128 runs (168 atoms): 122 to 810 s each on 16 vCPUs (AMD EPYC, Intel Xeon).", "HSE06 single point, 4 runs (168 atoms): 427 to 714 s each on 16 vCPUs (AMD EPYC, Intel Xeon)."]}